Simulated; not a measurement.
{"formula": "Cu2U3Se7", "space_group": "P6_3", "property": "electric field gradients and quadrupole couplings", "method": {"name": "r²SCAN", "program": "dft", "known_error": "In our tests on 74 crystals, none a known magnet or with a U, 83 quadrupole couplings lay typically 10% from the measured ones, but small ones can be far off, and in four salts with nearly degenerate d orbitals Fe's Mössbauer splittings were mostly 1.6 to 3 times too large."}, "notes": ["The gradients are for atoms at rest. Vzz is the tensor's principal value of largest size. A coupling is the size of eQVzz/h, for the isotope's tabulated quadrupole moment Q (Stone, IAEA, INDC(NDS)-0833, 2021). A site's number counts its element's sites in the structure's order.", "Spin–orbit coupling is left out, which can move the gradients at and beside U. In our tests it moved some heavy elements' by next to nothing, and Bi's in Bi₂Se₃ by over half.", "The gradients are those of the magnetic state, whose order, uneven filling of the orbitals or slight distortion can give a site a gradient or an asymmetry that the structure's symmetry forbids. Where it makes a site's atoms differ, the largest is given. An NQR line leaves out the hyperfine field of that order, which would split it.", "The remaining notes are on the crystal's structure and ground state.", "A partly filled 5f shell has several states in r²SCAN, and a calculation can end in one that is up to 0.1 eV per atom above the lowest, with another gap and another ranking of the magnetic orders.", "The ground state's moments on uranium are the spins alone, without the orbital moments that spin–orbit coupling brings. The real moments on uranium, and their order, may be quite different, or they may vanish.", "r²SCAN puts the filled 5f levels of uranium too high and the empty ones too low, so the real gap may be much wider than r²SCAN's.", "The ground state's band edges weren't searched for again with spin–orbit coupling, so its gap with that may be too wide. The ground state's two gaps alone don't show whether spin–orbit coupling has inverted the bands.", "r²SCAN can choose the wrong magnetic order, or give one to a crystal that really has none."], "structure": {"cell": {"a": 10.204, "c": 6.027}, "sites": [["Cu", "2a", 0, 0, 0], ["Cu", "2b", "1/3", "2/3", 0.1625], ["U", "6c", 0.1528, 0.3792, 0.5385], ["Se", "2b", "1/3", "2/3", 0.7636], ["Se", "6c", 0.0816, 0.5663, 0.2912], ["Se", "6c", 0.1094, 0.2609, 0.0167]], "relaxed_in": "r²SCAN", "starting_structure": "a calculated one from the Materials Project"}, "values": {"sites": {"Cu1": {"Vzz_1e21_V_per_m2": 6.59, "asymmetry": 0.0, "Vzz_axis": "along c", "isotope": "63Cu", "quadrupole_coupling_size_MHz": 35.0, "highest_NQR_line_MHz": 17.5}, "Cu2": {"Vzz_1e21_V_per_m2": -1.08, "asymmetry": 0.0, "Vzz_axis": "along c (towards a neighbouring Se)", "isotope": "63Cu", "quadrupole_coupling_size_MHz": 5.73, "highest_NQR_line_MHz": 2.86}, "U": {"Vzz_1e21_V_per_m2": null}, "Se1": {"Vzz_1e21_V_per_m2": 3.7, "asymmetry": 0.0}, "Se2": {"Vzz_1e21_V_per_m2": 5.69, "asymmetry": 0.17}, "Se3": {"Vzz_1e21_V_per_m2": 3.95, "asymmetry": 0.69}}}, "ground_state": {"method": "r²SCAN", "program": "dft", "energy_above_hull_meV_per_atom": 0, "magnetic_order": "ferromagnetic"}, "notes_on_the_results": {"notes": ["In 10²¹ V/m², Vzz comes out as +13.1 (asymmetry 0.30) at U. That isn't given as a value, since the f shell may be partly filled, and this calculation can't be relied on for which of its orbitals are filled.", "By Löwdin's projections, Cu1's d orbitals hold 9.74 electrons, and dxy + dx²−y² − (dxz + dyz)/2 − dz² is −0.13, with z along the axis of Vzz; Cu2's d orbitals hold 9.72 electrons, and dxy + dx²−y² − (dxz + dyz)/2 − dz² is −0.05, with z along the axis of Vzz. These counts move charge from anions to cations, so they compare only between sites with like neighbours, and to about 0.03 electron. A positive imbalance makes Vzz more positive, but uneven p orbitals, which aren't counted, often outweigh it."]}, "run_times": {"this_property": ["r²SCAN single point with electric field gradients (24 atoms, 96 k-points, spin-polarised): 8.0 min on 16 vCPUs (Intel Xeon).", "r²SCAN single point (24 atoms, 96 k-points, spin-polarised): 5.2 min on 16 vCPUs (Intel Xeon).", "Together these used 3.5 vCPU-hours."]}}